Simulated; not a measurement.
{"title": "Selective deposition: the packing of a layer of phenol on bare TiN(100)", "series": [{"series": "Selective deposition: a layer of phenol on each surface", "what_changes": "the surface"}, {"series": "Selective deposition: a layer of each inhibitor on bare TiN(100)", "what_changes": "the inhibitor"}], "layer": "a layer of C₆H₅O from phenol, held by O–Ti bonds", "equation": "phenol → C₆H₅O* + ½ H₂", "notation": "A star marks what is bound to the surface.", "method": {"slab": "The slab was cut from the bulk crystal, with 4 atomic layers. The lowest 2 are held at the bulk's places. Its pattern was then repeated in a wider cell. For this record DFT relaxed all but the 80 held atoms of the slab's 160 (Ti₈₀N₈₀), in a periodic cell of 13.36 by 13.36 Å at 90° (1.78 nm²) that is 25 Å high.", "dft": "Plane-wave PAW DFT, with a cutoff of 540 eV (around which the plane waves fade out), a 2×2 mesh of k-points shifted from Γ by 0.5 and 0.5 of a step, Gaussian smearing of 0.2 eV and a dipole correction. Each gas is one molecule in a box, at the same cutoff. Structures were converged on r²SCAN+rVV10's own forces, nearly always to 0.04 eV/Å, and to 0.1 unless a doubt says otherwise, by our optimiser, in which a learned potential only chooses the next point. Each energy is then a single point with a search for lower electronic states, magnetic ones included. The values in optB88-vdW, rev-vdW-DF2 and RPBE are such single points on r²SCAN+rVV10's structures, and not those methods' own minima or saddles. RPBE has no dispersion term, so can put a state that dispersion binds, as it does a large adsorbed molecule, far too high.", "form": "Its form is the product of a first reaction on the clean face: scission of its O–H bond at the face's N. Our rule on r²SCAN+rVV10's rates picked it as the likeliest to last, of the forms that were calculated. The hydrogen that it leaves on the face is taken to go as H₂, with no barrier calculated. The fragment may well go on to lose more, which this layer leaves out.", "search": "Molecules were added one at a time, from 1077 starts in all, which the potential PET-MAD (PET-MAD-S 1.6, learned from r²SCAN without spin), with D3(BJ) added, relaxed and ranked. The molecules could change their sites, and evenly spaced starts were tried too. The best were also annealed from 450 K with a second learned potential. At each listed coverage DFT took a few steps from the best few of each search, and relaxed the lowest. A lower packing may exist.", "lower_forms": "In r²SCAN+rVV10, the search for a precursor's reactions on this layer found the layer with a hole 0.38 eV lower. DFT relaxed each such form, in which molecules or protons have moved. The energies below are the lowest forms', but the structures, their other properties and the run times are the first search's. RPBE wasn't run on all those forms, so some energies lack it."}, "known_errors": ["This method's transition states missed our check against measurements: r²SCAN+rVV10 put 18 of 19, mostly of small molecules on silicon and metals, lower against the gas than experiments do, and was off by 0.38 eV on average (76% of their mean size, or 3.7 decades in a rate at 250 °C), and rev-vdW-DF2 by 0.30 eV (59%). A second check judged r²SCAN+rVV10's mean errors by pass marks that we fixed beforehand. Its measurements are mostly of small molecules, and its desorptions mostly of weakly bound ones, near 200 K. The 55 free-energy barriers to desorption from metals were 22% off, mostly too high, which passes, but is no better than guessing one value for all (rev-vdW-DF2 was 30% off, mostly too low, and misses). Without Au and Ag r²SCAN+rVV10's error is 32%, which would miss. The 31 on bare oxides and graphite were 18% off, which passes (rev-vdW-DF2 was 29% off, and misses). The 20 prefactors of desorption were 1.5 decades off, mostly too high, which only just passes, but is no better than guessing one value for all. The 16 free-energy barriers to a first reaction on metals were 26% off, mostly too low, which misses (rev-vdW-DF2 was 26% off, mostly too low, and misses). The 14 free-energy barriers to a layer's decomposition on metals were 51% off, mostly too high, which misses, and is no better than guessing one value for all (rev-vdW-DF2 was 50% off, and misses). The worst was four times too high, in a perfect layer that left its fragments no free site, and 3 more layers gave no value. The 10 chances that a precursor reacts at a collision were 4.2 decades off, too high in 8, which misses, and is no better than guessing one value for all (rev-vdW-DF2 was 4.0 decades off, too high in 8, and misses). About half of those references are our estimates from the dose that saturates a face, whereas the calculation is for its best site. The 12 chances that H₂ or CH₄ reacts at a collision with a metal were 1.6 decades off, too high in 12, which passes (rev-vdW-DF2 was 1.0 decades off, too high in 10, and passes). The 43 full layers' densities were 27% off, which misses. On metals the outcome was right for 42 of 43 molecules that react on heating, and 18 of 27 that leave whole, which misses. Another 5 of its slowest cases hadn't ended. No rate was checked for a precursor of Mo, Ru or Hf, on a native oxide, or for any precursor on a layer.", "Of 30 random early layers that were searched again, twice as hard and from another seed, 28 (nine on conductors) were compared in r²SCAN+rVV10, as the other two had since been given another form. The full layer's count changed in 10 (36%), by one molecule in seven and by two in three, so its density is rough. At the same coverage the mean energy of adding moved by 0.05 eV on average (4% of its mean size), either way. The first molecule's moved by over 0.1 eV in five, and by 0.69 eV (32%) at most.", "Every molecule takes one form, that of the first on the clean face, and counts only if it lies about as close to the face as that. Later reactions, such as further bonds to the face or cross-links, are left out, as are the barriers to adding each molecule. The cell holds a whole number of molecules, so the density comes in steps of 0.56 per nm². A real layer has disorder and gaps that so small a cell can't show.", "Energies are electronic ones, extrapolated to no smearing, with no zero-point, thermal or entropy terms and no spin–orbit coupling. They hold for this slab and coverage, and the slab's size wasn't varied for this case.", "These are calculated steps on ideal slabs, and no forecast of whether or where a film grows, even where the methods agree. A rule that we built on such steps called 22 of 50 published cases of selective deposition rightly (44%), where always saying “no selectivity” gets 25."], "doubts": ["Some of these results are doubtful; see the notes after them."], "coverages": {"about": "An energy of adding is the equation's, for each molecule that was added since the row before, and is negative where that is favourable. Heights are those of each molecule's top atom above the clean face's four highest heavy atoms. The hidden share and the widest opening (a circle's diameter) are of the molecules' van der Waals spheres, seen from straight above. The spacing is the mean distance to the nearest molecule's foot. Charges are Bader's, for each molecule's largest fragment. All but the energies are r²SCAN+rVV10's.", "in_order": [{"molecules": 0, "per_nm2": 0.0, "dipole_e_Å": -0.25, "work_function_eV": 2.81}, {"molecules": 1, "per_nm2": 0.6, "energy_of_adding_eV": {"r²SCAN+rVV10": -1.96, "rev-vdW-DF2": -1.63, "optB88-vdW": -1.84, "RPBE": -0.35}, "bonds_to_the_face": {"O–Ti": {"for_each_molecule": 1.0, "mean_Å": 2.0}}, "heights_Å": [3.1], "spacing_Å": 13.4, "hidden_share": 0.21, "widest_opening_Å": 11.5, "charge_e": -0.73, "dipole_e_Å": -0.53, "work_function_eV": 3.08}, {"molecules": 2, "per_nm2": 1.1, "bonds_to_the_face": {"O–Ti": {"for_each_molecule": 1.0, "mean_Å": 2.01}}, "heights_Å": [2.9, 2.9], "spacing_Å": 6.7, "hidden_share": 0.41, "widest_opening_Å": 7.9, "charge_e": -0.71, "dipole_e_Å": -0.73, "work_function_eV": 3.27}, {"molecules": 3, "per_nm2": 1.7, "bonds_to_the_face": {"O–Ti": {"for_each_molecule": 1.0, "mean_Å": 1.99}}, "heights_Å": [3.0, 3.0, 3.4], "spacing_Å": 4.2, "hidden_share": 0.61, "widest_opening_Å": 6.2, "charge_e": -0.7, "dipole_e_Å": -0.95, "work_function_eV": 3.48}, {"molecules": 4, "per_nm2": 2.2, "bonds_to_the_face": {"O–Ti": {"for_each_molecule": 1.0, "mean_Å": 1.97}}, "heights_Å": [3.0, 3.0, 3.1, 4.7], "spacing_Å": 4.6, "hidden_share": 0.78, "widest_opening_Å": 3.8, "charge_e": -0.69, "dipole_e_Å": -1.12, "work_function_eV": 3.64}, {"molecules": 6, "per_nm2": 3.4, "bonds_to_the_face": {"O–Ti": {"for_each_molecule": 1.0, "mean_Å": 1.91}}, "heights_Å": [3.1, 3.3, 4.3, 5.6, 5.6, 6.6], "spacing_Å": 4.2, "hidden_share": 0.95, "widest_opening_Å": 1.1, "charge_e": -0.64, "dipole_e_Å": -1.22, "work_function_eV": 3.73}, {"molecules": 7, "per_nm2": 3.9, "bonds_to_the_face": {"O–Ti": {"for_each_molecule": 1.0, "mean_Å": 1.89}, "C–Ti": {"for_each_molecule": 0.1, "mean_Å": 2.67}}, "heights_Å": [3.0, 3.3, 5.4, 6.2, 6.4, 6.7, 6.9], "spacing_Å": 4.0, "hidden_share": 0.96, "widest_opening_Å": 0.9, "charge_e": -0.62, "dipole_e_Å": -1.16, "work_function_eV": 3.65}, {"molecules": 8, "per_nm2": 4.5, "bonds_to_the_face": {"O–Ti": {"for_each_molecule": 1.0, "mean_Å": 1.83}}, "heights_Å": [6.6, 6.6, 6.6, 6.6, 6.7, 6.7, 6.7, 6.7], "spacing_Å": 3.2, "hidden_share": 0.92, "widest_opening_Å": 0.7, "charge_e": -0.58, "dipole_e_Å": -1.1, "work_function_eV": 3.62}, {"molecules": 9, "per_nm2": 5.0, "bonds_to_the_face": {"O–Ti": {"for_each_molecule": 1.0, "mean_Å": 1.82}}, "heights_Å": [6.2, 6.6, 6.7, 6.8, 7.0, 7.0, 7.1, 7.1, 7.2], "spacing_Å": 4.1, "hidden_share": 0.98, "widest_opening_Å": 0.6, "charge_e": -0.57, "dipole_e_Å": -1.06, "work_function_eV": 3.55}, {"molecules": 10, "per_nm2": 5.6, "is": "the full layer", "bonds_to_the_face": {"O–Ti": {"for_each_molecule": 1.0, "mean_Å": 1.82}}, "heights_Å": [6.7, 6.7, 6.7, 6.7, 6.7, 6.7, 6.7, 6.7, 6.7, 6.7], "spacing_Å": 4.1, "hidden_share": 1.0, "widest_opening_Å": 0.0, "charge_e": -0.56, "dipole_e_Å": -1.05, "work_function_eV": 3.52}, {"molecules": 11, "per_nm2": 6.2, "is": "one more than the full layer", "bonds_to_the_face": {"O–Ti": {"for_each_molecule": 1.0, "mean_Å": 1.82}}, "heights_Å": [6.3, 6.4, 6.4, 6.6, 6.7, 6.8, 6.9, 7.1, 7.1, 7.2, 7.2], "spacing_Å": 3.3, "hidden_share": 1.0, "widest_opening_Å": 0.2, "charge_e": -0.56, "dipole_e_Å": -1.0, "work_function_eV": 3.47}]}, "full_layer": {"criterion": "By our own criterion the layer is full once further molecules would each gain over 1.3 eV less than the first, on average. That is, roughly and within bounds of our own, how much more weakly a molecule could bind and still be taken up and stay at 200 °C.", "molecules": 10, "per_nm2": 5.6, "count_by_each_method_among_the_listed_coverages": {"r²SCAN+rVV10": 10, "rev-vdW-DF2": 10, "optB88-vdW": 10, "RPBE": 9}}, "values": [{"quantity": "the energy of adding the first molecule", "eV": {"r²SCAN+rVV10": -1.96, "rev-vdW-DF2": -1.63, "optB88-vdW": -1.84, "RPBE": -0.35}, "agreement": "The slab's 3 methods with dispersion agree on the sign, and span 0.33 eV, or 17% of r²SCAN+rVV10's value. RPBE, without dispersion, has the same sign as r²SCAN+rVV10."}, {"quantity": "the mean energy of adding a molecule, up to the full layer", "eV": {"r²SCAN+rVV10": -1.62, "rev-vdW-DF2": -1.36, "optB88-vdW": -1.65, "RPBE": 0.02}, "agreement": "The slab's 3 methods with dispersion agree on the sign, and span 0.29 eV, or 18% of r²SCAN+rVV10's value."}], "notes": ["On a 3×3 mesh of k-points, r²SCAN+rVV10 moves the first molecule's energy by -0.05 eV (2%).", "On a 3×3 mesh of k-points, r²SCAN+rVV10 moves the full layer's mean energy by -0.02 eV (1%).", "optB88-vdW's values are less sure, since the program warned of the cell with 6 molecules, the cell with 7 molecules, the cell with 8 molecules, the cell with 9 molecules, the cell with 10 molecules, the cell with 11 molecules and the layer with a hole (density in vacuum).", "rev-vdW-DF2's values are less sure, since the program warned of the cell with 6 molecules, the cell with 7 molecules, the cell with 8 molecules, the cell with 9 molecules, the cell with 10 molecules, the cell with 11 molecules and the layer with a hole (density in vacuum).", "RPBE's values are less sure, since the program warned of the cell with 6 molecules, the cell with 7 molecules, the cell with 8 molecules, the cell with 9 molecules, the cell with 10 molecules, the cell with 11 molecules and the layer with a hole (density in vacuum)."], "structure": {"about": "The full layer as r²SCAN+rVV10 relaxed it, in Å, without the hydrogens on carbon. The vacuum lies along +z.", "cell_in_the_plane": [[13.36, 0.0], [0.0, 13.36]], "molecules": ["O 6.58 6.75 14.40; C 6.08 6.47 15.60; C 5.09 5.49 15.76; C 4.65 5.16 17.03; C 5.18 5.78 18.15; C 6.13 6.78 17.99; C 6.58 7.12 16.72", "O 3.91 12.09 14.40; C 3.41 11.81 15.60; C 2.42 10.83 15.76; C 1.98 10.50 17.03; C 2.51 11.12 18.15; C 3.46 12.12 17.99; C 3.91 12.46 16.72", "O 5.34 2.55 14.40; C 4.81 2.32 15.60; C 3.44 2.12 15.76; C 2.91 1.96 17.03; C 3.73 2.01 18.15; C 5.09 2.17 17.99; C 5.64 2.33 16.72", "O 10.68 5.23 14.40; C 10.15 4.99 15.60; C 8.78 4.79 15.76; C 8.25 4.63 17.03; C 9.07 4.68 18.15; C 10.44 4.85 17.99; C 10.98 5.00 16.72", "O 11.93 9.42 14.40; C 11.42 9.14 15.60; C 10.43 8.16 15.76; C 9.99 7.83 17.03; C 10.52 8.45 18.15; C 11.47 9.45 17.99; C 11.92 9.79 16.72", "O 9.26 1.40 14.40; C 8.75 1.12 15.60; C 7.76 0.15 15.76; C 7.32 -0.19 17.03; C 7.85 0.44 18.15; C 8.80 1.43 17.99; C 9.25 1.78 16.72", "O 1.24 4.08 14.40; C 0.73 3.79 15.60; C -0.25 2.82 15.76; C -0.69 2.49 17.03; C -0.17 3.11 18.15; C 0.79 4.11 17.99; C 1.24 4.45 16.72", "O 2.67 7.90 14.40; C 2.14 7.66 15.60; C 0.77 7.46 15.76; C 0.24 7.30 17.03; C 1.05 7.35 18.15; C 2.42 7.52 17.99; C 2.97 7.67 16.72", "O 0.00 -0.12 14.40; C -0.53 -0.35 15.60; C -1.90 -0.56 15.76; C -2.43 -0.71 17.03; C -1.62 -0.66 18.15; C -0.25 -0.50 17.99; C 0.29 -0.35 16.72", "O 8.01 10.57 14.40; C 7.48 10.33 15.60; C 6.11 10.13 15.76; C 5.58 9.97 17.03; C 6.40 10.02 18.15; C 7.77 10.19 17.99; C 8.31 10.34 16.72"], "atoms_of_the_face_that_they_are_bonded_to": "Ti 0.01 -0.01 12.58; Ti 12.02 9.36 12.58; Ti 4.00 12.04 12.58; Ti 9.34 1.35 12.58; Ti 2.68 8.00 12.58; Ti 8.02 10.67 12.58; Ti 1.33 4.02 12.58; Ti 6.67 6.69 12.58; Ti 5.35 2.66 12.58; Ti 10.69 5.33 12.58"}, "notes_on_the_results": {"doubts": ["The program warned of the cell with 6 molecules (density in vacuum).", "The program warned of the cell with 7 molecules (density in vacuum).", "The program warned of the cell with 8 molecules (density in vacuum).", "The program warned of the cell with 9 molecules (density in vacuum).", "The program warned of the cell with 10 molecules (density in vacuum).", "The program warned of the cell with 11 molecules (density in vacuum).", "The program warned of the layer with a hole (density in vacuum)."]}, "run_times": ["search for a layer's packing with the learned potential PET-MAD and D3(BJ), 11 runs (172 to 292 atoms): 554 to 2,817 s each on 32 vCPUs (AMD EPYC, Intel Xeon).", "r²SCAN+rVV10 relaxation, with the learned potential PET-MAD choosing the steps, 3 runs (160 to 268 atoms): 131 to 850 s each on 16 vCPUs (AMD EPYC, Intel Xeon).", "r²SCAN+rVV10 single point, with a search for lower electronic states, 13 runs (160 to 292 atoms): 1,184 to 3,940 s each on 16 vCPUs (AMD EPYC, Intel Xeon).", "anneals by molecular dynamics, and relaxations with a learned potential, and not DFT, 10 runs (172 to 292 atoms): 139 to 215 s each on one shared H100.", "r²SCAN+rVV10 start of a relaxation, with the learned potential PET-MAD choosing the steps, 50 runs (172 to 292 atoms): 217 to 2,236 s each on 16 vCPUs (AMD EPYC, Intel Xeon).", "r²SCAN+rVV10 relaxation of a molecule in the DFT code, with the learned potential PET-MAD choosing the steps, 2 runs (2 to 13 atoms): 11 to 48 s each on 8 vCPUs (AMD EPYC).", "r²SCAN+rVV10 single point of a molecule in the DFT code, with a search for lower electronic states, 2 runs (2 to 13 atoms): 20 to 70 s each on 8 vCPUs (AMD EPYC).", "search for a layer's weakest molecule with the learned potential PET-MAD and D3(BJ) (280 atoms): 573 s on 16 vCPUs (AMD EPYC).", "rev-vdW-DF2 single point, with a search for lower electronic states, 12 runs (160 to 292 atoms): 379 to 1,703 s each on 16 vCPUs (AMD EPYC, Intel Xeon).", "optB88-vdW single point, with a search for lower electronic states, 12 runs (160 to 292 atoms): 530 to 1,429 s each on 16 vCPUs (AMD EPYC, Intel Xeon).", "RPBE single point, with a search for lower electronic states, 12 runs (160 to 292 atoms): 555 to 1,622 s each on 16 vCPUs (AMD EPYC, Intel Xeon).", "rev-vdW-DF2 single point of a molecule in the DFT code, with a search for lower electronic states, 2 runs (2 to 13 atoms): 18 to 20 s each on 8 vCPUs (AMD EPYC).", "optB88-vdW single point of a molecule in the DFT code, with a search for lower electronic states, 2 runs (2 to 13 atoms): 16 to 20 s each on 8 vCPUs (AMD EPYC).", "RPBE single point of a molecule in the DFT code, with a search for lower electronic states, 2 runs (2 to 13 atoms): 9 to 20 s each on 8 vCPUs (AMD EPYC, Intel Xeon).", "r²SCAN+rVV10 single point, with a search for lower electronic states, 3 runs (160 to 280 atoms): 1,363 to 1,852 s each on 32 vCPUs (AMD EPYC, Intel Xeon)."]}